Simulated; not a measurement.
{"formula": "SnO2", "space_group": "P4_2/mnm", "property": "vacancy", "of": {"defect": "Sn vacancy", "charge": 0}, "method": {"name": "r²SCAN supercell, relaxed in a fixed cell", "program": "dft", "known_error": "In 25 pure metals the vacancy's energy was 0.3 eV from the measured one on average and up to 1.1 eV off, and five vacancies other than O's in compounds with a gap were 0.2 to 1.1 eV too low; no alloy or metallic compound was checked, and of magnetic compounds only two oxides, whose O vacancies were 0.3 and 0.9 eV too high."}, "notes": ["Those differ slightly, which adds to the error of any difference between the runs, and can by itself fail a check.", "It is in a supercell of 96 atoms that repeats every 11.5 Å.", "In the compound the chemical potential of Sn is at most its element's, and wherever it is lower, the vacancy costs less by as much.", "Only the neutral defect was calculated, though in a crystal with a gap a charged one may cost less.", "The values leave out spin–orbit coupling.", "The remaining notes are on the crystal's structure and ground state.", "The gap of an oxide of Zn, Cd, In or tetravalent Sn in r²SCAN is often half the real one."], "structure": {"cell": {"a": 4.76, "c": 3.201}, "sites": [["Sn", "2a", 0, 0, 0], ["O", "4f", 0.3059, 0.3059, 0]], "relaxed_in": "r²SCAN", "starting_structure": "a measured one from the Crystallography Open Database"}, "values": {"formation_energy_with_its_atom_put_in_its_element_eV": 12.45, "the_same_with_no_atom_moved_eV": 13.7, "element_as": "grey Sn (space group Fd-3m)", "change_of_net_moment_muB": 2.0}, "ground_state": {"method": "r²SCAN", "program": "dft", "energy_above_hull_meV_per_atom": 0, "magnetic_order": "none"}, "notes_on_the_results": {"notes": ["Relaxing moves the nearest atoms: 6 O by between 1.24 Å inwards and 0.09 Å outwards. That counts only the distance from the site, and the whole move is up to 2.11 Å. The distances that shorten by 0.4 Å or more, to under 3.6 Å, are 1 O–O from 3.20 to 1.26 Å, 1 O–Sn from 4.98 to 2.97 Å, 1 O–Sn from 3.81 to 3.08 Å, 2 O–O from 2.92 to 2.30 Å, 1 O–O from 4.13 to 2.36 Å and 2 O–O from 5.39 to 3.52 Å.", "The crystal's gap in r²SCAN is 1.77 eV, and the vacancy leaves 2.0 electrons in it, about 0.4 eV above the valence band, and 1.0 empty states in it, about 1.2 eV above the valence band. Further filled levels lie up to about 0.3 eV above the valence band.", "A learned potential (PET-OMat) gave DFT its first guess. It also pushed the atoms around this vacancy to look for other minima, and the lowest that it reached in that way led DFT to a higher form. Five further starting structures for DFT had a new bond or two between the vacancy's anions. Those gave no clearly lower form. The lowest form with a new pair of O that had no moment was also relaxed with spin started on those atoms. That gave the lowest form. Such a search can miss a still lower form. Also relaxed: the same site from a pushed guess, 0.13 eV higher (its largest move is O's 2.01 Å, its shortest new contact is O–O at 1.29 Å and its highest filled level lies about 0.4 eV above the valence band); the same site from a starting structure with bonded anions, 0.32 eV higher (its largest move is O's 1.32 Å, its shortest new contact is O–O at 1.32 Å and its highest filled level lies about 0.3 eV above the valence band); the same site from a starting structure with bonded anions, 0.38 eV higher (its largest move is O's 1.02 Å, its shortest new contact is O–O at 1.20 Å and its highest filled level lies about 0.4 eV above the valence band); the same site from its first guess, 1.13 eV higher; the same site from a starting structure with bonded anions, 1.40 eV higher. Part of that comparison is only on the relaxation's coarser k-points."]}, "run_times": {"this_property": ["The learned potential PET-OMat, relaxations of a supercell with a vacancy (95 atoms, 1 defect position): 72 s on 16 vCPUs (Intel Xeon).", "r²SCAN relaxation in a fixed cell, 13 runs (95 atoms, 4 k-points): from 26 s (5 steps) to 1.9 min (spin-polarised, 11 steps) on 16 vCPUs (AMD EPYC), summing to 16 min.", "r²SCAN relaxation in a fixed cell, 3 runs (4 k-points): from 4.7 min (96 atoms, 5 steps) to 9.9 min (95 atoms, spin-polarised, 10 steps) on 4 vCPUs (Intel Xeon), summing to 21 min.", "r²SCAN single point, 23 runs (95 atoms): from 31 s (4 k-points, spin-polarised) to 6.6 min (3×3×3 k-mesh, spin-polarised) on 16 vCPUs, summing to 26 min.", "r²SCAN single point, 7 runs: from 5 s (6 atoms, 64 k-points) to 5.7 min (95 atoms, 4 k-points, spin-polarised) on 4 vCPUs, summing to 13 min.", "r²SCAN single point, 4 runs (95 atoms, 4 k-points, spin-polarised): 2.3 to 24 min each on 16 vCPUs (AMD EPYC), summing to 34 min.", "Together these used 23 vCPU-hours.", "Its runs, timed or not, include those on the perfect crystal, but not any shared ones behind its element's energy."]}}